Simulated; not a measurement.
{"formula": "CuC5N2H5I", "space_group": "P-1", "property": "spin–orbit splittings at the band edges", "method": {"name": "r²SCAN with spin–orbit coupling", "program": "dft", "known_error": "In our tests on 11 semiconductors with no atom heavier than tellurium, r²SCAN's split-off energies were typically 5% under the measured ones (in Carrier and Wei, arXiv:cond-mat/0403409), while its gaps are usually too narrow, and its spin splittings have had only one test against measurement (Sakano et al., arXiv:1205.3005)."}, "notes": ["The bands, and so the gap, were made self-consistent with spin–orbit coupling, with no atom moved.", "The crystal has an inversion, which with time reversal keeps every level twofold, so no band's spins are split.", "The remaining notes are on the crystal's structure and ground state.", "r²SCAN binds monovalent Cu in halides too weakly against divalent Cu and the metal, by 0.3 to 0.5 eV for each Cu atom in our tests against measurement. So it makes the real CuCl, CuBr and CuI unstable, and halides with less Cu too stable.", "r²SCAN+rVV10 puts Cu's and Ag's filled d levels too high, so such a compound's gap is typically 0.6 to 1.1 eV too narrow, and can close."], "structure": {"cell": {"a": 4.14, "b": 7.679, "c": 10.501, "alpha": 88.56, "beta": 87.9, "gamma": 79.14}, "sites": [["Cu", "2i", 0.1881, 0.3786, 0.0613], ["C", "2i", 0.1332, 0.5621, 0.6574], ["C", "2i", 0.133, 0.2782, 0.3353], ["C", "2i", 0.3871, 0.0118, 0.6752], ["C", "2i", 0.455, 0.0465, 0.4393], ["C", "2i", 0.4823, 0.912, 0.783], ["N", "2i", 0.2139, 0.19, 0.4434], ["N", "2i", 0.2814, 0.2345, 0.2202], ["H", "2i", 0.0286, 0.4452, 0.6376], ["H", "2i", 0.1956, 0.1287, 0.6798], ["H", "2i", 0.2609, 0.5363, 0.7469], ["H", "2i", 0.3054, 0.5787, 0.579], ["H", "2i", 0.3652, 0.9472, 0.8752], ["I", "2i", 0.2355, 0.7144, 0.0854]], "relaxed_in": "r²SCAN+rVV10", "starting_structure": "a measured one from the Crystallography Open Database"}, "values": {"r²SCAN_gap_without_the_coupling_eV": 0.74, "r²SCAN_gap_with_the_coupling_eV": 0.68, "valence_top_at": "Γ", "conduction_bottom_at": "Γ", "valence_spin_splitting_meV": 0, "valence_spin_splitting_coefficient_α_eV_Å": 0, "conduction_spin_splitting_meV": 0, "conduction_spin_splitting_coefficient_α_eV_Å": 0}, "ground_state": {"method": "r²SCAN+rVV10", "program": "dft", "energy_above_hull_meV_per_atom": 195, "magnetic_order": "none"}, "notes_on_the_results": {"notes": ["Without the coupling, neither edge is a threefold level that lies clear of the other bands, so no split-off energy is given."]}, "run_times": {"this_property": ["r²SCAN single point (28 atoms, 30 k-points): 14 s on 4 vCPUs (AMD EPYC).", "r²SCAN single point (28 atoms, 132 k-points): 11 s on 16 vCPUs (AMD EPYC).", "r²SCAN single point with band energies, 2 runs (28 atoms, 72 k-points): 12 s (bands at 7 k-points) and 25 s (bands at 196 k-points) on 16 vCPUs (AMD EPYC).", "r²SCAN+SOC single point with band energies (28 atoms, 48 k-points, with a search for the band edges over many further k-points): 27 s on 16 vCPUs (AMD EPYC).", "Together these used 21 vCPU-minutes."]}}